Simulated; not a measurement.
{"reaction": "P(NCO)3 → P(NCO)2 + NCO", "what": "Loss of NCO from tris(isocyanato)phosphine as a radical, in the gas", "ligands": {"NCO": "isocyanato"}, "about": "Each species is calculated as one uncharged molecule in vacuum, in its lowest form found, whatever its form in a real solid, liquid or vapour. Molecules are chosen to fill series, and some have never been made.", "series": ["Loss of NCO from M(NCO)3 as a radical, in the gas", "Loss of X from PX3 as a radical, in the gas", "Loss of NCO from P(NCO)Z2 as a radical, in the gas"], "method": {"program": "The DFT code, in Gaussian basis sets, with all electrons and scalar relativity (X2C).", "structures": "Shapes, conformers and spins were searched with the learned potential OrbMol-v2. The lowest few of each spin were then relaxed in PBE0-D3(BJ), which also gave the harmonic vibrations. That used x2c-TZVPPall on C and H, and the energies' basis on other atoms.", "energies": "Single points on those structures, each with a search for lower electronic states, in x2c-TZVPPall (quadruple zeta from K on) with added diffuse functions, and with no counterpoise correction. Open shells are unrestricted, and so is a singlet where that lowers it. Each species has the spin that is lowest in ωB97M-V, which is the main method. ωB97M(2) is a double hybrid.", "CCSD(T)": "On restricted Hartree–Fock orbitals, in x2c-TZVPPall, plus MP2's change on going to x2c-QZVPPall with added diffuse functions. Hf to Hg instead have cc-pwCVTZ-PP and cc-pwCVQZ-PP, with core potentials. The valence is correlated, with any shells just under it, and the rest is frozen. It isn't extrapolated to a complete basis.", "thermal_terms": "An ideal gas at 1 bar, of rigid rotors with PBE0-D3(BJ)'s unscaled harmonic vibrations. The entropy of modes under about 100 cm⁻¹ is damped by Grimme's formula. Only one conformer counts, so entropies and free energies of floppy molecules are rough. All the methods share these terms, and the spin–orbit shift.", "charges_and_bond_orders": "Intrinsic charges and spin populations come from the DFT code's own form of intrinsic atomic orbitals, and bond orders are Wiberg–Mayer indices in similar orbitals.", "spin_orbit_coupling": "Only degenerate radicals' first-order lowering is counted, from their PBE0 orbitals, or for a free atom from the DFT code's built-in PBE atom."}, "check_against_measurements": "This reaction counts as unchecked, as the check had too few cases like it. On 36 measured main-group bond enthalpies (nearly all to H, halogens or alkyls, and none of them to Ga or In), ωB97M-V is off by a mean of 10 kJ/mol (3.1%), and passes the marks that were set beforehand.", "check_of_the_search": "Of 139 random reactions that were searched again, with 2.5 times the effort and other random starts, 0 of 263 species and 2 of 32 saddles came out over 4 kJ/mol lower. The largest fall in a barrier was 41 kJ/mol (13%). The reaction enthalpies moved by a mean of 0.1 kJ/mol (0.04%). That leaves out 1 whose repeat hadn't ended.", "products_less_reactants": {"enthalpy_at_298_K_kJ_per_mol": {"ωB97M-V": 355.1, "PBE0-D3(BJ)": 347.4, "r²SCAN-D4": 335.9, "ωB97M(2)": 361.9, "CCSD(T)": 353.4}, "agreement": "The 5 values agree on its sign. They span 26 kJ/mol, or 7% of ωB97M-V's.", "its_parts_kJ_per_mol": {"ωB97M-V electronic energy": 365.9, "spin–orbit shift": -0.5, "PBE0-D3(BJ) zero-point energy": -12.6, "heating to 298 K": 2.4}, "PBE0-D3(BJ)_entropy_at_298_K_J_per_mol_K": 172, "ωB97M-V_Gibbs_energy_at_1_bar_kJ_per_mol": {"298 K": 304, "500 K": 268, "700 K": 231}, "D3(BJ)_dispersion's_part_of_PBE0's_value_kJ_per_mol": 8.1}, "the_broken_bond_in_PBE0-D3(BJ)": {"ligand": "NCO", "distances_Å": {"P–N": 1.691}, "bond_order": 0.84, "relaxed_force_constant_N_per_m": 330, "ligand's_intrinsic_charge_e": -0.36, "ligand's_Bader_charge_e": -0.74, "electronic_energy_to_part_the_unrelaxed_fragments_kJ_per_mol": 372, "their_relaxation_afterwards_kJ_per_mol": {"the rest": -12, "the ligand": -3}}, "ceilings_on_the_rate": {"method": "A rough ceiling, as no path was searched: the equilibrium constant, times the rate at which the two products would rejoin if every collision of hard spheres 5 Å across did so, and at most kT/h. A barrier to rejoining, a change of spin or the need to line up makes the real rate lower, perhaps by powers of ten. It's the forward rate alone, in the high-pressure limit, so a small molecule at a reactor's pressure can be far slower, and a surface far faster. The rates aren't checked against measurements, and an error of 10 kJ/mol changes one 8-fold at 300 °C. The methods share their entropies, whose error can be tenfold too, and isn't in the spread.", "200 °C": {"log10_of_the_rate_per_s": {"ωB97M-V": -20.2, "PBE0-D3(BJ)": -19.4, "r²SCAN-D4": -18.1, "ωB97M(2)": -21.0, "CCSD(T)": -20.1}, "spread_across_methods_in_powers_of_ten": 2.9, "in_ωB97M-V": {"set_by": "the products' parting", "ΔH_kJ_per_mol": 354, "log10_of_the_prefactor_of_exp(−ΔH/RT)_per_s": 18.9}}, "300 °C": {"log10_of_the_rate_per_s": {"ωB97M-V": -13.4, "PBE0-D3(BJ)": -12.7, "r²SCAN-D4": -11.6, "ωB97M(2)": -14.0, "CCSD(T)": -13.2}, "spread_across_methods_in_powers_of_ten": 2.4, "in_ωB97M-V": {"set_by": "the products' parting", "ΔH_kJ_per_mol": 354, "log10_of_the_prefactor_of_exp(−ΔH/RT)_per_s": 18.8}}, "400 °C": {"log10_of_the_rate_per_s": {"ωB97M-V": -8.6, "PBE0-D3(BJ)": -8.0, "r²SCAN-D4": -7.1, "ωB97M(2)": -9.1, "CCSD(T)": -8.4}, "spread_across_methods_in_powers_of_ten": 2.0, "in_ωB97M-V": {"set_by": "the products' parting", "ΔH_kJ_per_mol": 353, "log10_of_the_prefactor_of_exp(−ΔH/RT)_per_s": 18.8}}}, "species": [{"species": "P(NCO)3", "name": "tris(isocyanato)phosphine", "formula": "C3N3O3P", "spin": "singlet", "starts_relaxed": {"by the learned potential": 32, "by DFT, until clearly higher": 3}, "in_PBE0-D3(BJ)": {"bonds_to_the_centre": [{"ligand": "NCO", "count": 3, "distances_Å": {"P–N": 1.691}, "bond_order": 0.84, "relaxed_force_constant_N_per_m": 330, "ligand's_intrinsic_charge_e": -0.36}], "angles_degrees": {"N–P–N": [98]}, "centre's_charge_e": {"intrinsic": 1.09, "Bader": 2.23}, "dipole_moment_D": 0.61, "highest_filled_level_eV": -7.8, "orbital_gap_eV": 6.75, "zero_point_energy_kJ_per_mol": 112.1, "entropy_at_298_K_J_per_mol_K": 414, "strongest_harmonic_infrared_bands_[cm⁻¹,km/mol]": [[611, 257], [694, 266], [714, 121], [1466, 184], [2361, 5568]], "atoms_Å": "P 0.000 0.000 0.000; O -2.070 -0.803 -3.099; C -1.383 -0.312 -2.305; N -0.660 0.267 -1.534; O -1.414 2.367 2.633; C -0.923 1.898 1.694; N -0.400 1.492 0.687; O 3.762 -0.606 -0.121; C 2.691 -0.176 -0.226; N 1.613 0.342 -0.376"}}, {"species": "P(NCO)2", "name": "bis(isocyanato)phosphorus", "formula": "C2N2O2P", "spin": "doublet", "⟨S²⟩_in_ωB97M-V": 0.755, "starts_relaxed": {"by the learned potential": 32, "by DFT, until clearly higher": 4}, "in_PBE0-D3(BJ)": {"bonds_to_the_centre": [{"ligand": "NCO", "count": 2, "distances_Å": {"P–N": 1.676}, "bond_order": 0.95, "relaxed_force_constant_N_per_m": 362, "ligand's_intrinsic_charge_e": -0.35}], "angles_degrees": {"N–P–N": [98]}, "centre's_charge_e": {"intrinsic": 0.7, "Bader": 1.53}, "centre's_intrinsic_spin_population": 0.78, "dipole_moment_D": 0.89, "highest_filled_level_eV": -6.18, "orbital_gap_eV": 3.08, "zero_point_energy_kJ_per_mol": 72.8, "entropy_at_298_K_J_per_mol_K": 354, "strongest_harmonic_infrared_bands_[cm⁻¹,km/mol]": [[622, 113], [681, 92], [699, 90], [2360, 3675], [2402, 108]], "atoms_Å": "P 0.000 0.000 0.000; O -3.365 -1.816 0.452; C -2.369 -1.230 0.574; N -1.353 -0.617 0.774; O 2.643 1.889 2.066; C 1.725 1.295 1.674; N 0.747 0.678 1.339"}}, {"species": "NCO", "name": "the neutral radical of the isocyanato ligand", "formula": "CNO", "smiles": "[N]=C=O", "spin": "doublet", "⟨S²⟩_in_ωB97M-V": 0.764}], "run_times": ["search over shapes, conformers and spins, with the learned potential OrbMol-v2, 3 runs (3 to 10 atoms): 10 to 47 s each on 4 vCPUs (AMD EPYC).", "PBE0-D3(BJ) relaxations and vibrations, in the DFT code, 3 runs (3 to 10 atoms): 67 to 288 s each on 4 vCPUs (AMD EPYC, Intel Xeon).", "single points in four functionals, with PBE0's charges and bond orders, in the DFT code, 3 runs (3 to 10 atoms): 20 to 109 s each on 4 vCPUs (AMD EPYC).", "CCSD(T) in a triple-zeta basis, and MP2 in a quadruple-zeta one, in the DFT code (10 atoms): 129 s on 16 vCPUs (AMD EPYC).", "CCSD(T) in a triple-zeta basis, and MP2 in a quadruple-zeta one, in the DFT code (7 atoms): 221 s on 8 vCPUs (AMD EPYC).", "CCSD(T) in a triple-zeta basis, and MP2 in a quadruple-zeta one, in the DFT code (3 atoms): 20 s on 4 vCPUs (AMD EPYC).", "PBE0-D3(BJ) single points of the two unrelaxed fragments, in the DFT code (7 atoms): 8 s on 4 vCPUs (AMD EPYC)."]}